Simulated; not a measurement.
{"formula": "NiTe2", "space_group": "Pa-3", "property": "Raman spectrum", "method": {"name": "harmonic modes at Γ, from force constants by displacements in r²SCAN", "program": "The DFT code, with our own scripts for the modes and their symmetries", "known_error": "In our tests on 8 metals, half of 23 measured Raman lines were met within 2.1%, but three were 13 to 15% off."}, "notes": ["Only a few kinds of bond are examined in naming a mode's motion, so it may also stretch others.", "The lines' areas aren't calculated.", "The magnetic order has less symmetry than the atoms, and the modes are averaged over its domains, so any splitting that it causes is left out.", "Scattering by magnons is left out.", "The k-points can move a metal's low modes far: in our tests a denser mesh raised one by half in one metal, and made a large imaginary one real in another.", "The values leave out spin–orbit coupling.", "The remaining notes are on the crystal's structure and ground state.", "A real form can lie above another if it is made at high pressure or temperature. DFT can also misrank two forms, as r²SCAN puts rutile above anatase, and hcp Co above bcc."], "caution": "Some of these results are doubtful; see the notes after them.", "structure": {"cell": {"a": 6.47}, "sites": [["Ni", "4a", 0, 0, 0], ["Te", "8c", 0.3726, 0.3726, 0.3726]], "relaxed_in": "r²SCAN", "starting_structure": "a calculated one from the Materials Project"}, "values": {"lines_allowed_by_symmetry": 5, "strongest_line_cm-1": null, "strongest_line_percent_of_area": null, "strongest_line_efficiency_1e-9_per_cm_per_sr": null, "total_efficiency_1e-9_per_cm_per_sr": null, "lines": [{"frequency_cm-1": 106, "symmetry": "Tg", "kinetic_energy_and_motion": "Te 100%"}, {"frequency_cm-1": 109, "symmetry": "Eg", "kinetic_energy_and_motion": "Te 100%"}, {"frequency_cm-1": 122, "symmetry": "Tg", "kinetic_energy_and_motion": "Te 100%"}, {"frequency_cm-1": 126, "symmetry": "Ag", "kinetic_energy_and_motion": "Te 100%; stretches Te–Te"}, {"frequency_cm-1": 158, "symmetry": "Tg", "kinetic_energy_and_motion": "Te 100%; stretches Te–Te"}], "optical_modes_by_where_symmetry_allows_them": {"Raman": "Ag + Eg + 3Tg", "infrared": "5Tu", "neither Raman nor infrared": "2Au + 2Eu"}}, "ground_state": {"method": "r²SCAN", "program": "dft", "energy_above_hull_meV_per_atom": 63, "magnetic_order": "antiferromagnetic"}, "notes_on_the_results": {"notes": ["In r²SCAN the crystal has no gap, so any laser would be in resonance.", "A separate calculation of its harmonic spectrum, by frozen waves, found no imaginary mode at its own wavevectors.", "The remaining notes are on the crystal's structure and ground state.", "The crystal lies 63 meV per atom above another structure of this formula, a measured one (COD 1539163) in space group P-3m1.", "Only some starts reach its moments, and DFT often gives such a metal moments that the real one lacks, so this one's may not be real.", "In its magnetic order, a distortion strains the crystal by up to 0.5%, which is averaged out in the structure that is given."]}, "run_times": {"this_property": ["r²SCAN finite-difference Γ-point phonons with their ground state (12 atoms, 320 k-points, spin-polarised): 42 min on 16 vCPUs (Intel Xeon)."]}}